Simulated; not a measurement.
{"material": "WGe₂ on InAlAs₂(001)", "family": "semiconductors under one contact", "design": {"semiconductor": "InAlAs2", "face": "(001)", "contact": "WGe2"}, "name": "WGe₂ on InAlAs₂(001)", "semiconductor": "InAlAs2", "semiconductor_face": "(001)", "contact": "WGe2", "contact_structure": "MoSi₂ type", "contact_space_group": "I4/mmm", "spin": "none, so any magnetic order is left out", "terminating_element": null, "segregated_element": null, "method": "Periodic cells of alternating semiconductor and contact, each with two interfaces and its own orientation of the contact, which takes the strain. The learned potential PET-MAD chose each cell's endings and arrangement. Our DFT code then relaxed all but the semiconductor's middle in r²SCAN (PAW, 480 eV). A barrier joins r²SCAN's Fermi level to the bulk's HSE06 band edges through the electrostatic potential in that middle, with spin–orbit coupling in the valence edge. It and the interface energy are means of the cell's two interfaces. The interface energy is against the bulk semiconductor and the strained contact, whose strain energy is the learned potential's, at the chemical potentials given, which are in the middle of any range that is left free, and against the pure element for any added atoms. That with no reservoir has each cell at the potentials that favour it least, of those that the two crystals allow with the difference between the two mixed elements held as given. A relaxation has settled once its forces are under 0.12 eV/Å and the next step promises under 0.03 eV, or once they are under 0.35 eV/Å and two steps have gained under 0.03 eV.", "check_against_measurements": {"summary": "The calculated electron barriers were compared with 84 published values, for cleanly laid metals and a few silicides on 16 semiconductors, and their difference between two semiconductors under one contact was 0.42 eV off (root mean square), or 0.38 eV without two partly finished cases. Diamond, SiC, GaN and ZnO were then set aside, as their barriers had been 0.6 to 1.2 eV off in separate checks of changing the contact, and on the other eleven it was 0.30 eV off, against 0.58 eV for predicting none, with barriers that were 0.16 eV too low on average, and nearly 0.4 eV on ZnS, ZnTe and CdTe. The difference between two contacts on one III–V crystal was worse than predicting none, and so was that between two nitrides or other such compounds on Si or Ge. On Ge, counting a later comparison, six of the seven contacts that were calculated under 0.35 eV measure 0.49 to 0.60. The ordered alloys, InAs, GaSb, AlSb, AlP, BP, BAs, BeTe, CdSe, the polar faces of CdS, compound contacts on any of these but Si and Ge, hole barriers, interface energies and the effect of changing the face are unchecked.", "properties": {"electron barrier": {"bar": "missed, with an error in a change of 0.42 eV, against a bar of 0.40 and 1.50 for predicting no change, once two partly finished cases are counted", "least_change_taken_as_resolved": "0.45 eV"}}, "failed": {"a barrier's change between two contacts on one III–V crystal": "an error in a change of 0.22 eV, against a bar of 0.40 and 0.17 for predicting no change", "a barrier's change between two nitrides or other such compounds on Si or Ge": "an error in a change of 0.36 eV, against a bar of 0.40 and 0.26 for predicting no change"}}, "notes": ["arsenic's chemical potential is against its layers as r²SCAN relaxed them, which lie much further apart than in grey arsenic", "every interface is clean and at 0 K; the search lets the outer 3 to 4 Å of each crystal mix, which for a reactive metal can take up most or all of the contact, as that may be only 11 Å thick", "the search is short and can miss the lowest arrangement, and the barriers have no image lowering or band bending", "the k-mesh is shifted to leave out the zone's centre, so states at a band's very edge aren't sampled; a negative barrier means that the Fermi level lies in the band, and its size is rough", "VASP supplied the band edges' small steps from the k-mesh to the true extrema, and the spin–orbit shift", "the two mixed elements' chemical potentials differ as the energies of formation of InAs and AlAs do, or as nearly as the contact allows", "InAlAs₂ is an ordered crystal, which stands for the alloy with equal parts"], "caution": "Some of these results are doubtful; see the notes after them.", "electron_barrier_eV": 0.56, "hole_barrier_eV": 0.8, "hse06_band_gap_eV": 1.36, "interface_energy_J_per_m2": 1.4, "interface_energy_with_no_reservoir_J_per_m2": 1.47, "values_are": "means over the cells", "cells_without_a_result": 0, "barrier_standard_error_eV": 0.12, "barrier_standard_error_is": "from these cells' scatter", "chemical_potentials_against_the_elements_eV": {"In": -0.37, "Al": -0.85, "As": -0.37, "W": 0.13, "Ge": 0.13}, "cells": [{"contact_face": "(001)", "contact_strains_percent": [-1.1, -1.1], "area_angstrom2": 86.3, "formula": "Al20As40Ge57In19W24", "electron_barrier_eV": 0.45, "hole_barrier_eV": 0.91, "interface_energy_J_per_m2": 1.43, "rough_electron_barriers_at_the_semiconductors_upper_and_lower_faces_from_the_field_in_its_middle_eV": [0.27, 0.62], "k_mesh": [4, 4, 1], "largest_force_eV_per_angstrom": 0.115, "relaxation_settled": true, "thickest_mixed_layer_angstrom": 0.7, "contact_atoms": 81, "contact_atoms_over_3.6_angstrom_from_the_semiconductors": 64, "structure_from_the_learned_potential": {"lattice_angstrom": [[4.156, 8.311, 0.0], [-8.311, 4.156, 0.0], [-0.071, -1.407, 39.401]], "species": ["W", "W", "W", "W", "W", "W", "W", "W", "Ge", "Ge", "Ge", "Ge", "Ge", "Ge", "Ge", "Ge", "Ge", "Ge", "In", "In", "In", "In", "Ge", "As", "As", "As", "As", "As", "Al", "Al", "Al", "Al", "Al", "As", "As", "As", "As", "As", "In", "In", "In", "In", "In", "As", "As", "As", "As", "As", "Al", "Al", "Al", "Al", "Al", "As", "As", "As", "As", "As", "In", "In", "In", "In", "In", "As", "As", "As", "As", "As", "Al", "Al", "Al", "Al", "Al", "As", "As", "As", "As", "As", "In", "In", "In", "In", "In", "As", "As", "As", "As", "As", "Al", "Al", "Al", "Al", "Al", "As", "As", "As", "As", "As", "Ge", "Ge", "Ge", "Ge", "Ge", "Ge", "Ge", "Ge", "Ge", "Ge", "Ge", "Ge", "Ge", "Ge", "W", "W", "W", "W", "W", "W", "W", "W", "Ge", "Ge", "Ge", "Ge", "Ge", "Ge", "Ge", "Ge", "Ge", "Ge", "Ge", "Ge", "Ge", "Ge", "Ge", "Ge", "W", "W", "W", "W", "W", "W", "W", "W", "Ge", "Ge", "Ge", "Ge", "Ge", "Ge", "Ge", "Ge", "Ge", "Ge", "Ge", "Ge", "Ge", "Ge", "Ge", "Ge"], "cartesian_positions_angstrom": [[-5.662, 9.182, -14.326], [-2.548, 10.215, -14.338], [-0.446, 3.996, -14.294], [-7.734, 5.023, -14.295], [-4.617, 6.042, -14.282], [-3.573, 2.95, -14.272], [-1.501, 7.126, -14.256], [1.641, 8.137, -14.253], [-0.319, 9.236, -12.932], [-3.818, 8.102, -12.896], [0.541, 6.027, -12.879], [-4.504, 11.282, -12.88], [-1.435, 2.006, -12.82], [-6.7, 7.013, -12.787], [-2.532, 5.006, -12.796], [-5.69, 3.938, -12.752], [1.925, 7.6, -11.382], [-1.944, 8.289, -11.405], [-2.14, 10.794, -10.35], [-1.996, 5.89, -10.209], [-2.045, 1.821, -10.182], [-6.269, 7.034, -10.11], [2.087, 5.638, -9.849], [-4.148, 6.246, -8.694], [-4.198, 2.153, -8.696], [-4.185, 10.423, -8.597], [0.018, 2.105, -8.584], [0.066, 6.152, -8.522], [-4.183, 4.189, -7.292], [-4.079, 8.3, -7.274], [-0.009, 0.03, -7.236], [-0.023, 4.117, -7.147], [-0.004, 8.364, -7.311], [-6.237, 4.148, -5.914], [-6.186, 8.301, -5.913], [2.057, 8.326, -5.927], [-2.129, 4.161, -5.893], [-2.038, 8.309, -5.914], [-2.078, 10.389, -4.298], [-6.233, 6.233, -4.298], [2.078, 6.233, -4.298], [-2.078, 2.078, -4.298], [-2.078, 6.233, -4.298], [-4.156, 2.078, -2.695], [-4.156, 6.233, -2.695], [-4.156, 10.389, -2.695], [0.0, 2.078, -2.695], [0.0, 6.233, -2.695], [-4.156, 4.156, -1.348], [-4.156, 8.311, -1.348], [0.0, 0.0, -1.348], [0.0, 4.156, -1.348], [0.0, 8.311, -1.348], [-6.233, 4.156, 0.0], [-6.233, 8.311, 0.0], [2.078, 8.311, 0.0], [-2.078, 4.156, 0.0], [-2.078, 8.311, 0.0], [-2.078, 10.389, 1.603], [-6.233, 6.233, 1.603], [2.078, 6.233, 1.603], [-2.078, 2.078, 1.603], [-2.078, 6.233, 1.603], [-4.156, 2.078, 3.206], [-4.156, 6.233, 3.206], [-4.156, 10.389, 3.206], [0.0, 2.078, 3.206], [0.0, 6.233, 3.206], [-4.156, 4.156, 4.554], [-4.156, 8.311, 4.554], [0.0, 0.0, 4.554], [0.0, 4.156, 4.554], [0.0, 8.311, 4.554], [-6.234, 4.15, 5.94], [-6.253, 8.298, 5.894], [2.076, 8.314, 5.919], [-2.077, 4.142, 5.918], [-2.059, 8.313, 5.895], [2.054, 6.214, 7.478], [-2.059, 6.24, 7.478], [-6.311, 6.249, 7.519], [-2.007, 10.361, 7.52], [-2.081, 2.072, 7.525], [-4.169, 6.35, 9.042], [-4.147, 10.252, 9.042], [-0.001, 6.224, 9.129], [-4.11, 2.112, 9.209], [-0.05, 2.025, 9.208], [-4.132, 4.336, 10.379], [-4.191, 12.265, 10.377], [-0.041, 4.158, 10.517], [0.03, 8.289, 10.516], [-4.161, 8.3, 10.548], [-6.24, 4.142, 11.714], [-2.14, 4.684, 11.802], [2.128, 7.75, 11.798], [-6.304, 8.068, 11.943], [-2.02, 8.523, 11.943], [-7.09, 5.963, 13.127], [-1.242, 10.627, 13.125], [-2.923, 2.922, 13.252], [-1.252, 1.196, 13.253], [1.857, 5.789, 13.609], [-1.874, 6.646, 13.611], [-3.62, 6.696, 15.52], [-4.706, 9.884, 15.517], [0.488, 4.677, 15.568], [-0.501, 7.739, 15.568], [-1.591, 10.863, 15.589], [-6.733, 5.717, 15.589], [-2.644, 3.59, 15.606], [2.631, 8.831, 15.605], [-4.683, 4.652, 16.995], [-3.644, 11.932, 16.995], [-5.722, 7.785, 16.991], [-2.607, 8.798, 16.988], [-0.528, 2.577, 17.032], [0.511, 9.851, 17.031], [-1.561, 5.668, 17.036], [1.544, 6.76, 17.035], [-4.676, 9.855, 18.254], [-3.651, 6.728, 18.256], [-0.544, 7.771, 18.276], [0.527, 4.657, 18.277], [-6.757, 5.697, 18.287], [-1.571, 10.887, 18.288], [-2.61, 3.61, 18.303], [2.593, 8.818, 18.302], [1.55, 6.736, 19.714], [-5.717, 7.778, 19.704], [-2.611, 8.806, 19.704], [-1.566, 5.695, 19.715], [-0.524, 2.583, 19.721], [-3.645, 11.927, 19.713], [-4.682, 4.658, 19.714], [0.507, 9.848, 19.722], [-0.53, 7.774, 21.066], [0.511, 4.66, 21.066], [-4.685, 9.853, 21.051], [-3.647, 6.732, 21.055], [-2.608, 3.619, 21.073], [2.589, 8.816, 21.07], [-6.76, 5.695, 21.057], [-1.57, 10.889, 21.058], [1.556, 6.74, 22.401], [-5.726, 7.769, 22.397], [-2.609, 8.818, 22.397], [-1.57, 5.694, 22.405], [-0.526, 2.578, 22.412], [-3.642, 11.933, 22.408], [-4.688, 4.647, 22.412], [0.512, 9.86, 22.416], [-0.521, 7.775, 23.827], [0.498, 4.677, 23.843], [-4.687, 9.847, 23.826], [-3.647, 6.716, 23.837], [-2.594, 3.628, 23.867], [2.586, 8.812, 23.858], [-6.758, 5.694, 23.854], [-1.573, 10.883, 23.869]]}, "structure_relaxed_in_r2scan": {"lattice_angstrom": [[4.156, 8.311, 0.0], [-8.311, 4.156, 0.0], [-0.112, -1.302, 39.384]], "species": ["W", "W", "W", "W", "W", "W", "W", "W", "Ge", "Ge", "Ge", "Ge", "Ge", "Ge", "Ge", "Ge", "Ge", "Ge", "In", "In", "In", "In", "Ge", "As", "As", "As", "As", "As", "Al", "Al", "Al", "Al", "Al", "As", "As", "As", "As", "As", "In", "In", "In", "In", "In", "As", "As", "As", "As", "As", "Al", "Al", "Al", "Al", "Al", "As", "As", "As", "As", "As", "In", "In", "In", "In", "In", "As", "As", "As", "As", "As", "Al", "Al", "Al", "Al", "Al", "As", "As", "As", "As", "As", "In", "In", "In", "In", "In", "As", "As", "As", "As", "As", "Al", "Al", "Al", "Al", "Al", "As", "As", "As", "As", "As", "Ge", "Ge", "Ge", "Ge", "Ge", "Ge", "Ge", "Ge", "Ge", "Ge", "Ge", "Ge", "Ge", "Ge", "W", "W", "W", "W", "W", "W", "W", "W", "Ge", "Ge", "Ge", "Ge", "Ge", "Ge", "Ge", "Ge", "Ge", "Ge", "Ge", "Ge", "Ge", "Ge", "Ge", "Ge", "W", "W", "W", "W", "W", "W", "W", "W", "Ge", "Ge", "Ge", "Ge", "Ge", "Ge", "Ge", "Ge", "Ge", "Ge", "Ge", "Ge", "Ge", "Ge", "Ge", "Ge"], "cartesian_positions_angstrom": [[-5.666, 9.116, -14.303], [-2.479, 10.136, -14.244], [-0.422, 3.906, -14.238], [-7.7, 4.881, -14.272], [-4.603, 5.902, -14.226], [-3.521, 2.916, -14.226], [-1.433, 6.97, -14.267], [1.715, 8.025, -14.164], [0.075, 9.35, -12.578], [-4.595, 7.757, -12.401], [0.566, 5.918, -12.799], [-4.459, 11.081, -12.802], [-1.347, 1.932, -12.754], [-6.969, 6.749, -12.661], [-2.498, 5.012, -12.744], [-5.675, 3.88, -12.684], [1.988, 7.566, -11.342], [-2.125, 8.359, -12.072], [-2.172, 10.654, -10.456], [-2.011, 6.109, -10.325], [-2.041, 1.721, -10.135], [-6.224, 7.066, -10.053], [2.05, 5.634, -9.778], [-4.106, 6.264, -8.65], [-4.236, 2.137, -8.706], [-4.159, 10.398, -8.585], [0.026, 2.11, -8.556], [-0.004, 6.224, -8.527], [-4.18, 4.182, -7.302], [-4.085, 8.301, -7.243], [0.013, 0.02, -7.236], [-0.055, 4.152, -7.169], [-0.006, 8.39, -7.288], [-6.224, 4.155, -5.898], [-6.212, 8.312, -5.909], [2.07, 8.326, -5.918], [-2.14, 4.158, -5.879], [-2.04, 8.316, -5.882], [-2.078, 10.389, -4.298], [-6.233, 6.233, -4.298], [2.078, 6.233, -4.298], [-2.078, 2.078, -4.298], [-2.078, 6.233, -4.298], [-4.156, 2.078, -2.695], [-4.156, 6.233, -2.695], [-4.156, 10.389, -2.695], [0.0, 2.078, -2.695], [0.0, 6.233, -2.695], [-4.156, 4.156, -1.348], [-4.156, 8.311, -1.348], [0.0, 0.0, -1.348], [0.0, 4.156, -1.348], [0.0, 8.311, -1.348], [-6.233, 4.156, 0.0], [-6.233, 8.311, 0.0], [2.078, 8.311, 0.0], [-2.078, 4.156, 0.0], [-2.078, 8.311, 0.0], [-2.078, 10.389, 1.603], [-6.233, 6.233, 1.603], [2.078, 6.233, 1.603], [-2.078, 2.078, 1.603], [-2.078, 6.233, 1.603], [-4.156, 2.078, 3.206], [-4.156, 6.233, 3.206], [-4.156, 10.389, 3.206], [0.0, 2.078, 3.206], [0.0, 6.233, 3.206], [-4.156, 4.156, 4.554], [-4.156, 8.311, 4.554], [0.0, 0.0, 4.554], [0.0, 4.156, 4.554], [0.0, 8.311, 4.554], [-6.234, 4.153, 5.932], [-6.252, 8.3, 5.888], [2.076, 8.317, 5.911], [-2.077, 4.145, 5.911], [-2.06, 8.317, 5.888], [2.056, 6.216, 7.478], [-2.06, 6.244, 7.478], [-6.314, 6.252, 7.52], [-2.0, 10.364, 7.519], [-2.08, 2.075, 7.53], [-4.173, 6.351, 9.022], [-4.141, 10.261, 9.02], [-0.002, 6.228, 9.111], [-4.111, 2.118, 9.202], [-0.048, 2.029, 9.202], [-4.127, 4.342, 10.374], [-4.189, 12.27, 10.371], [-0.046, 4.166, 10.51], [0.044, 8.29, 10.508], [-4.161, 8.307, 10.535], [-6.237, 4.15, 11.69], [-2.135, 4.716, 11.789], [2.131, 7.732, 11.782], [-6.304, 8.115, 11.922], [-2.014, 8.496, 11.916], [-7.089, 5.998, 13.103], [-1.239, 10.61, 13.103], [-2.911, 2.943, 13.247], [-1.258, 1.19, 13.248], [1.898, 5.785, 13.689], [-1.92, 6.669, 13.678], [-3.673, 6.688, 15.483], [-4.652, 9.9, 15.495], [0.471, 4.703, 15.531], [-0.483, 7.716, 15.526], [-1.531, 10.81, 15.567], [-6.811, 5.784, 15.568], [-2.676, 3.578, 15.598], [2.661, 8.856, 15.595], [-4.711, 4.667, 16.938], [-3.625, 11.921, 16.952], [-5.769, 7.834, 16.937], [-2.55, 8.755, 16.928], [-0.554, 2.579, 17.051], [0.534, 9.865, 17.056], [-1.571, 5.616, 17.016], [1.551, 6.815, 17.018], [-4.664, 9.854, 18.231], [-3.661, 6.731, 18.226], [-0.543, 7.756, 18.273], [0.529, 4.682, 18.272], [-6.774, 5.718, 18.279], [-1.556, 10.871, 18.282], [-2.633, 3.612, 18.326], [2.609, 8.826, 18.324], [1.556, 6.735, 19.718], [-5.718, 7.782, 19.702], [-2.61, 8.807, 19.71], [-1.572, 5.698, 19.718], [-0.528, 2.595, 19.731], [-3.639, 11.922, 19.714], [-4.692, 4.665, 19.717], [0.506, 9.844, 19.73], [-0.524, 7.775, 21.063], [0.508, 4.67, 21.065], [-4.679, 9.847, 21.043], [-3.648, 6.742, 21.071], [-2.617, 3.629, 21.066], [2.59, 8.814, 21.078], [-6.754, 5.695, 21.048], [-1.578, 10.879, 21.061], [1.554, 6.744, 22.417], [-5.713, 7.757, 22.414], [-2.599, 8.788, 22.437], [-1.589, 5.726, 22.43], [-0.53, 2.582, 22.424], [-3.643, 11.933, 22.417], [-4.689, 4.673, 22.43], [0.506, 9.852, 22.43], [-0.5, 7.779, 23.959], [0.5, 4.712, 23.85], [-4.678, 9.815, 23.839], [-3.66, 6.724, 23.989], [-2.603, 3.657, 23.858], [2.581, 8.811, 23.872], [-6.766, 5.696, 23.881], [-1.572, 10.863, 23.868]]}}, {"contact_face": "(112)", "contact_strains_percent": [-1.1, -1.5], "area_angstrom2": 86.3, "formula": "Al20As43Ge55In25W24", "electron_barrier_eV": 0.68, "hole_barrier_eV": 0.68, "interface_energy_J_per_m2": 1.37, "rough_electron_barriers_at_the_semiconductors_upper_and_lower_faces_from_the_field_in_its_middle_eV": [0.62, 0.75], "k_mesh": [4, 4, 1], "largest_force_eV_per_angstrom": 0.103, "relaxation_settled": true, "thickest_mixed_layer_angstrom": 0.2, "contact_atoms": 79, "contact_atoms_over_3.6_angstrom_from_the_semiconductors": 57, "structure_from_the_learned_potential": {"lattice_angstrom": [[4.156, 8.311, 0.0], [-8.311, 4.156, 0.0], [0.27, 4.612, 40.769]], "species": ["Ge", "Ge", "Ge", "Ge", "Ge", "Ge", "Ge", "Ge", "W", "W", "W", "W", "Ge", "Ge", "Ge", "Ge", "Ge", "Ge", "Ge", "As", "Ge", "As", "As", "In", "In", "In", "In", "In", "As", "As", "As", "As", "As", "Al", "Al", "Al", "Al", "Al", "As", "As", "As", "As", "As", "In", "In", "In", "In", "In", "As", "As", "As", "As", "As", "Al", "Al", "Al", "Al", "Al", "As", "As", "As", "As", "As", "In", "In", "In", "In", "In", "As", "As", "As", "As", "As", "Al", "Al", "Al", "Al", "Al", "As", "As", "As", "As", "As", "In", "In", "In", "In", "In", "As", "As", "As", "As", "As", "Al", "Al", "Al", "Al", "Al", "As", "As", "As", "As", "As", "In", "In", "In", "In", "In", "Ge", "Ge", "Ge", "Ge", "Ge", "Ge", "Ge", "W", "W", "W", "W", "Ge", "Ge", "Ge", "Ge", "Ge", "Ge", "Ge", "Ge", "W", "W", "W", "W", "Ge", "Ge", "Ge", "Ge", "Ge", "Ge", "Ge", "Ge", "W", "W", "W", "W", "Ge", "Ge", "Ge", "Ge", "Ge", "Ge", "Ge", "Ge", "W", "W", "W", "W", "Ge", "Ge", "Ge", "Ge", "Ge", "Ge", "Ge", "Ge", "W", "W", "W", "W"], "cartesian_positions_angstrom": [[-2.29, 10.319, -15.677], [-4.355, 6.193, -15.615], [1.888, 8.26, -15.583], [-0.238, 4.084, -15.544], [-0.237, 6.721, -14.867], [-2.303, 2.553, -14.826], [-6.458, 4.633, -14.857], [-4.401, 8.794, -14.822], [-6.459, 7.211, -14.385], [-0.269, 9.336, -14.377], [-4.303, 11.383, -14.392], [-2.371, 5.152, -14.3], [1.682, 5.601, -13.691], [-4.374, 3.602, -13.65], [-0.186, 1.469, -13.608], [-2.072, 7.657, -13.477], [-2.338, 10.455, -12.813], [-4.619, 6.283, -12.739], [1.286, 9.135, -12.421], [2.733, 7.174, -12.191], [0.978, 3.7, -11.963], [-1.428, 4.514, -11.955], [-3.403, 8.212, -11.484], [-2.108, 2.376, -10.371], [-6.175, 5.724, -10.273], [-2.121, 11.03, -10.168], [-2.035, 6.346, -10.1], [2.21, 5.521, -10.129], [-0.034, 2.07, -8.708], [-4.148, 2.161, -8.675], [0.111, 6.277, -8.62], [-4.11, 10.355, -8.534], [-4.174, 6.199, -8.538], [-4.158, 4.151, -7.204], [-4.106, 8.276, -7.205], [-0.076, 0.025, -7.27], [-0.002, 4.155, -7.294], [0.043, 8.37, -7.303], [-6.28, 4.154, -5.916], [-6.233, 8.31, -5.92], [2.057, 8.329, -5.89], [-2.058, 4.15, -5.902], [-2.016, 8.305, -5.907], [-2.078, 10.389, -4.298], [-6.233, 6.233, -4.298], [2.078, 6.233, -4.298], [-2.078, 2.078, -4.298], [-2.078, 6.233, -4.298], [-4.156, 2.078, -2.695], [-4.156, 6.233, -2.695], [-4.156, 10.389, -2.695], [0.0, 2.078, -2.695], [0.0, 6.233, -2.695], [-4.156, 4.156, -1.348], [-4.156, 8.311, -1.348], [0.0, 0.0, -1.348], [0.0, 4.156, -1.348], [0.0, 8.311, -1.348], [-6.233, 4.156, 0.0], [-6.233, 8.311, 0.0], [2.078, 8.311, 0.0], [-2.078, 4.156, 0.0], [-2.078, 8.311, 0.0], [-2.078, 10.389, 1.603], [-6.233, 6.233, 1.603], [2.078, 6.233, 1.603], [-2.078, 2.078, 1.603], [-2.078, 6.233, 1.603], [-4.156, 2.078, 3.206], [-4.156, 6.233, 3.206], [-4.156, 10.389, 3.206], [0.0, 2.078, 3.206], [0.0, 6.233, 3.206], [-4.156, 4.156, 4.554], [-4.156, 8.311, 4.554], [0.0, 0.0, 4.554], [0.0, 4.156, 4.554], [0.0, 8.311, 4.554], [-6.235, 4.155, 5.912], [-6.234, 8.281, 5.907], [2.08, 8.281, 5.901], [-2.083, 4.161, 5.899], [-2.074, 8.334, 5.905], [-2.104, 2.063, 7.466], [-2.069, 6.252, 7.486], [2.078, 6.197, 7.505], [-2.066, 10.405, 7.531], [-6.254, 6.216, 7.539], [-4.136, 6.243, 9.109], [0.003, 6.21, 9.105], [-0.068, 2.065, 9.111], [-4.128, 2.065, 9.134], [-4.156, 10.356, 9.136], [-0.023, 8.281, 10.463], [4.057, 8.293, 10.443], [-0.061, 4.136, 10.466], [-4.025, 4.165, 10.45], [-4.137, 8.289, 10.506], [-6.21, 4.265, 11.56], [2.027, 4.192, 11.797], [1.986, 8.243, 11.89], [-2.056, 8.112, 11.876], [-2.012, 4.287, 11.975], [-2.193, 10.462, 12.984], [-2.025, 2.08, 13.416], [1.368, 6.146, 13.492], [-5.99, 6.234, 13.311], [-1.702, 6.288, 13.929], [-4.361, 9.802, 14.521], [-4.237, 2.911, 14.851], [0.38, 1.034, 14.913], [-4.134, 5.721, 15.311], [0.152, 3.539, 15.627], [2.253, 7.669, 15.657], [-1.897, 9.561, 15.697], [0.151, 6.055, 16.28], [-1.898, 1.91, 16.324], [-3.98, 8.164, 16.434], [-6.068, 3.996, 16.459], [-1.968, 4.501, 16.784], [0.184, 8.648, 16.837], [-6.051, 6.592, 16.865], [-3.954, 10.782, 16.968], [2.201, 5.051, 17.515], [-1.943, 7.08, 17.556], [-4.011, 2.964, 17.634], [0.136, 0.916, 17.677], [-1.955, 9.733, 18.379], [2.201, 7.655, 18.341], [-4.041, 5.56, 18.323], [0.103, 3.494, 18.35], [-1.942, 1.926, 18.995], [-6.088, 3.999, 19.037], [0.152, 6.07, 18.953], [-4.013, 8.155, 19.008], [-4.073, 10.775, 19.7], [0.084, 8.693, 19.661], [-6.152, 6.636, 19.658], [-1.988, 4.551, 19.64], [-1.967, 7.131, 20.347], [2.178, 5.06, 20.355], [-4.047, 2.972, 20.379], [0.101, 0.902, 20.391], [2.194, 7.647, 21.032], [-1.95, 9.719, 21.049], [0.118, 3.493, 21.021], [-4.034, 5.564, 21.002], [-4.081, 8.183, 21.729], [0.068, 6.111, 21.724], [-6.156, 4.032, 21.764], [-2.006, 1.956, 21.741], [-1.994, 4.547, 22.398], [-6.141, 6.622, 22.381], [0.084, 8.7, 22.416], [-4.067, 10.775, 22.401], [2.19, 5.057, 23.094], [-1.967, 7.128, 23.109], [0.108, 0.894, 23.121], [-4.046, 2.971, 23.122], [-4.091, 5.598, 23.763], [0.042, 3.529, 23.743], [-2.025, 9.747, 23.8], [2.112, 7.687, 23.762], [-1.992, 1.956, 24.415], [-6.162, 4.022, 24.443], [0.082, 6.099, 24.409], [-4.078, 8.189, 24.405]]}, "structure_relaxed_in_r2scan": {"lattice_angstrom": [[4.156, 8.311, 0.0], [-8.311, 4.156, 0.0], [0.303, 4.588, 40.734]], "species": ["Ge", "Ge", "Ge", "Ge", "Ge", "Ge", "Ge", "Ge", "W", "W", "W", "W", "Ge", "Ge", "Ge", "Ge", "Ge", "Ge", "Ge", "As", "Ge", "As", "As", "In", "In", "In", "In", "In", "As", "As", "As", "As", "As", "Al", "Al", "Al", "Al", "Al", "As", "As", "As", "As", "As", "In", "In", "In", "In", "In", "As", "As", "As", "As", "As", "Al", "Al", "Al", "Al", "Al", "As", "As", "As", "As", "As", "In", "In", "In", "In", "In", "As", "As", "As", "As", "As", "Al", "Al", "Al", "Al", "Al", "As", "As", "As", "As", "As", "In", "In", "In", "In", "In", "As", "As", "As", "As", "As", "Al", "Al", "Al", "Al", "Al", "As", "As", "As", "As", "As", "In", "In", "In", "In", "In", "Ge", "Ge", "Ge", "Ge", "Ge", "Ge", "Ge", "W", "W", "W", "W", "Ge", "Ge", "Ge", "Ge", "Ge", "Ge", "Ge", "Ge", "W", "W", "W", "W", "Ge", "Ge", "Ge", "Ge", "Ge", "Ge", "Ge", "Ge", "W", "W", "W", "W", "Ge", "Ge", "Ge", "Ge", "Ge", "Ge", "Ge", "Ge", "W", "W", "W", "W", "Ge", "Ge", "Ge", "Ge", "Ge", "Ge", "Ge", "Ge", "W", "W", "W", "W"], "cartesian_positions_angstrom": [[-2.336, 10.355, -15.681], [-4.406, 6.204, -15.608], [1.83, 8.279, -15.565], [-0.263, 4.112, -15.49], [-0.291, 6.746, -14.8], [-2.353, 2.587, -14.769], [-6.506, 4.64, -14.766], [-4.427, 8.798, -14.806], [-6.508, 7.234, -14.358], [-0.336, 9.371, -14.385], [-4.384, 11.379, -14.38], [-2.428, 5.196, -14.31], [1.662, 5.655, -13.679], [-4.43, 3.647, -13.613], [-0.294, 1.529, -13.6], [-2.153, 7.687, -13.438], [-2.368, 10.479, -12.88], [-4.643, 6.346, -12.713], [1.234, 9.207, -12.416], [2.732, 7.248, -12.16], [0.935, 3.865, -12.002], [-1.481, 4.543, -11.904], [-3.412, 8.216, -11.358], [-2.082, 2.375, -10.361], [-6.047, 5.616, -10.307], [-2.11, 10.812, -10.21], [-2.029, 6.336, -10.043], [2.222, 5.514, -10.146], [0.041, 2.048, -8.767], [-4.13, 2.13, -8.667], [0.141, 6.256, -8.605], [-4.118, 10.348, -8.53], [-4.151, 6.181, -8.482], [-4.146, 4.122, -7.184], [-4.096, 8.273, -7.188], [-0.051, 0.033, -7.286], [0.023, 4.124, -7.307], [0.069, 8.347, -7.286], [-6.271, 4.15, -5.908], [-6.224, 8.307, -5.908], [2.086, 8.329, -5.886], [-2.036, 4.139, -5.9], [-2.001, 8.306, -5.899], [-2.078, 10.389, -4.298], [-6.233, 6.233, -4.298], [2.078, 6.233, -4.298], [-2.078, 2.078, -4.298], [-2.078, 6.233, -4.298], [-4.156, 2.078, -2.695], [-4.156, 6.233, -2.695], [-4.156, 10.389, -2.695], [0.0, 2.078, -2.695], [0.0, 6.233, -2.695], [-4.156, 4.156, -1.348], [-4.156, 8.311, -1.348], [0.0, 0.0, -1.348], [0.0, 4.156, -1.348], [0.0, 8.311, -1.348], [-6.233, 4.156, 0.0], [-6.233, 8.311, 0.0], [2.078, 8.311, 0.0], [-2.078, 4.156, 0.0], [-2.078, 8.311, 0.0], [-2.078, 10.389, 1.603], [-6.233, 6.233, 1.603], [2.078, 6.233, 1.603], [-2.078, 2.078, 1.603], [-2.078, 6.233, 1.603], [-4.156, 2.078, 3.206], [-4.156, 6.233, 3.206], [-4.156, 10.389, 3.206], [0.0, 2.078, 3.206], [0.0, 6.233, 3.206], [-4.156, 4.156, 4.554], [-4.156, 8.311, 4.554], [0.0, 0.0, 4.554], [0.0, 4.156, 4.554], [0.0, 8.311, 4.554], [-6.232, 4.168, 5.914], [-6.232, 8.293, 5.913], [2.082, 8.288, 5.901], [-2.083, 4.165, 5.9], [-2.071, 8.338, 5.905], [-2.091, 2.068, 7.472], [-2.061, 6.257, 7.491], [2.093, 6.21, 7.516], [-2.054, 10.413, 7.526], [-6.231, 6.228, 7.547], [-4.118, 6.275, 9.121], [0.01, 6.216, 9.103], [-0.049, 2.079, 9.106], [-4.124, 2.08, 9.127], [-4.133, 10.372, 9.133], [-0.018, 8.294, 10.459], [4.088, 8.307, 10.445], [-0.038, 4.142, 10.475], [-4.007, 4.186, 10.447], [-4.099, 8.324, 10.533], [-6.177, 4.332, 11.575], [2.055, 4.214, 11.823], [2.007, 8.217, 11.854], [-2.027, 8.158, 11.923], [-2.001, 4.309, 11.964], [-2.038, 10.543, 13.032], [-1.984, 2.058, 13.35], [1.333, 6.154, 13.507], [-6.085, 6.271, 13.392], [-1.72, 6.287, 13.984], [-4.316, 9.862, 14.492], [-4.106, 2.907, 14.888], [0.32, 0.997, 14.927], [-4.1, 5.659, 15.36], [0.184, 3.536, 15.577], [2.263, 7.64, 15.648], [-1.894, 9.503, 15.666], [0.152, 6.044, 16.282], [-1.895, 1.892, 16.294], [-4.0, 8.157, 16.409], [-6.075, 3.955, 16.393], [-1.952, 4.483, 16.715], [0.186, 8.635, 16.747], [-6.104, 6.591, 16.822], [-3.976, 10.772, 16.925], [2.17, 5.033, 17.481], [-1.961, 7.089, 17.501], [-4.025, 2.927, 17.626], [0.121, 0.911, 17.657], [-1.968, 9.739, 18.342], [2.203, 7.65, 18.319], [-4.055, 5.516, 18.239], [0.086, 3.476, 18.323], [-1.954, 1.915, 18.978], [-6.112, 3.995, 18.997], [0.134, 6.067, 18.936], [-4.038, 8.137, 18.972], [-4.089, 10.754, 19.675], [0.071, 8.681, 19.62], [-6.164, 6.633, 19.613], [-2.006, 4.551, 19.593], [-1.988, 7.128, 20.33], [2.166, 5.044, 20.359], [-4.064, 2.974, 20.374], [0.102, 0.899, 20.39], [2.183, 7.641, 21.012], [-1.969, 9.715, 21.024], [0.104, 3.49, 21.0], [-4.05, 5.564, 20.977], [-4.102, 8.185, 21.721], [0.047, 6.111, 21.704], [-6.171, 4.029, 21.748], [-2.025, 1.956, 21.714], [-2.019, 4.544, 22.366], [-6.162, 6.616, 22.363], [0.065, 8.704, 22.373], [-4.079, 10.779, 22.379], [2.166, 5.063, 23.088], [-1.983, 7.13, 23.112], [0.082, 0.889, 23.106], [-4.062, 2.964, 23.132], [-4.099, 5.598, 23.743], [0.024, 3.534, 23.721], [-2.033, 9.739, 23.783], [2.097, 7.682, 23.758], [-2.004, 1.952, 24.423], [-6.187, 4.025, 24.459], [0.061, 6.096, 24.396], [-4.103, 8.188, 24.391]]}}], "notes_on_the_results": {"notes": ["the search could add or remove atoms at the chemical potentials given, as if from a reservoir, and the interface energy includes what that gained; had the two crystals been their only source, with pure elements left over or the alloy's proportions shifted, the same cells would give 1.47 J/m², or less if those elements reacted in turn", "along (001) this ordered alloy is a stack of pure planes, and the search tried only three of each face's four endings, so which parent compound's layer meets the contact, and a surplus of up to a plane, may come from that limit or from only a slight preference"]}, "run_times": ["structure search with the learned potential PET-MAD, 5 runs (138 to 183 atoms): 628 to 1,121 s each on 16 vCPUs (AMD EPYC).", "r²SCAN relaxation in our DFT code, 2 runs (160 to 167 atoms): 347 to 1,017 s each on 16 vCPUs (AMD EPYC, Intel Xeon).", "r²SCAN single point in our DFT code (160 atoms): 520 s on 60 vCPUs (AMD EPYC).", "r²SCAN single point in our DFT code (167 atoms): 200 s on 60 vCPUs (AMD EPYC)."]}